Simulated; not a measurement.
{"formula": "Ir3ZnIn2", "space_group": "P4/mmm", "property": "Mössbauer parameters", "of": {"nucleus": "193Ir"}, "method": {"name": "r²SCAN", "program": "dft", "known_error": "These runs use's own PAW data, which differ from the ground state's."}, "notes": ["Spin–orbit coupling is left out, which can move the gradients at and beside Ir and In. In our tests it moved some heavy elements' by next to nothing, and Bi's in Bi₂Se₃ by over half."], "values": {"sites": {"Ir1": {"isomer_shift_mm_per_s": -1.65, "quadrupole_splitting_mm_per_s": 0.49, "Vzz_1e21_V_per_m2": 3.15, "asymmetry": 0, "Vzz_axis": "along c"}, "Ir2": {"isomer_shift_mm_per_s": -1.46, "quadrupole_splitting_mm_per_s": null}}, "mean_isomer_shift_mm_per_s": -1.53}, "structure": {"cell": {"a": 3.154, "c": 9.441}, "sites": [["Ir", "1a", 0, 0, 0], ["Ir", "2g", 0, 0, 0.3484], ["Zn", "1d", 0.5, 0.5, 0.5], ["In", "2h", 0.5, 0.5, 0.1767]], "relaxed_in": "r²SCAN", "starting_structure": "a guess, made by putting other elements into a known structure and scaling its cell"}, "ground_state": {"method": "r²SCAN", "program": "dft", "energy_above_hull_meV_per_atom": 62, "magnetic_order": "none"}, "notes_on_the_results": {"notes": ["The parameters are for atoms at rest. Velocities are for the γ ray of 73 keV. The splitting has the sign of eQVzz, for the ground level's tabulated quadrupole moment Q of +751 mb (Stone, IAEA, INDC(NDS)-0833, 2021). A site's number counts its element's sites in the structure's order.", "At Ir2 the calculation gives a quadrupole splitting of −0.04 mm/s, from Vzz = −0.29 along c (towards a neighbouring Ir) and η = 0 (a coarser mesh of k-points changes it by 0.05 mm/s), with Vzz in 10²¹ V/m². The mesh changes the quadrupole splitting by more than its size, so it isn't given as a value.", "By Löwdin's projections in the DFT code, Ir1's d orbitals hold 8.26 electrons, and dxy + dx²−y² − (dxz + dyz)/2 − dz² is 0.00, with z along the axis of Vzz; Ir2's d orbitals hold 8.35 electrons, and dxy + dx²−y² − (dxz + dyz)/2 − dz² is +0.02, with z along the axis of Vzz. These counts move charge from anions to cations, so they compare only between sites with like neighbours, and to about 0.03 electron. A positive imbalance makes Vzz more positive, but uneven p orbitals, which aren't counted, often outweigh it.", "The isomer shift is against Ir metal, from the density at the nucleus by a straight line that is fitted to the measured shifts of 7 sites. So few sites make the known error itself unsure, and five of them are complex ions, which we calculated in salts of our own choice."]}, "run_times": {"this_property": ["r²SCAN single point with electric field gradients (6 atoms, 3,888 k-points): 2.0 min on 4 vCPUs (Intel Xeon).", "r²SCAN single point with electric field gradients on a coarser k-mesh as a check (6 atoms, 1,960 k-points): 19 s on 4 vCPUs (Intel Xeon).", "r²SCAN single point (6 atoms, 968 k-points): 17 s on 4 vCPUs (AMD EPYC).", "Together these used 11 vCPU-minutes."]}}